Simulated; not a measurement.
{"formula": "Cd2SiO4", "space_group": "Fddd", "property": "the elastic constants, and the bulk, shear and Young's moduli", "method": {"name": "small strains, starting from the crystal as relaxed in BEEF-vdW", "program": "VASP 6.6.1", "run_in": "BEEF-vdW", "as_run": ["VASP strained the relaxed crystal, in BEEF-vdW."], "by_quantity": ["bulk modulus: BEEF-vdW, Hill's mean"], "in_general": "The cell is strained slightly along each independent direction, its atoms are relaxed, and the elastic constants are read from the stresses, in the ground state's own method and magnetic order. The moduli are Hill's means for a dense polycrystal at 0 K. They say how a perfect crystal gives at first, and nothing of when it yields or breaks. Our DFT code, VASP or ABINIT gives the forces and stresses, and our own scripts fit the constants to them. Outside our DFT code they also relax the atoms, and they correct VASP's stress for its cutoff."}, "notes": ["VASP strained the relaxed crystal, in BEEF-vdW."], "values": {"bulk_modulus_in_GPa": 106, "shear_modulus_in_GPa": 40, "Young's_modulus_in_GPa": 106}, "structure": {"origin_choice": 2, "cell": {"a": 6.118, "b": 10.029, "c": 12.01}, "sites": [["Cd", "16f", 0.125, 0.4396, 0.125], ["Si", "8a", 0.125, 0.125, 0.125], ["O", "32h", 0.0293, 0.2723, 0.4486]], "relaxed_in": "BEEF-vdW", "starting_structure": "a calculated one from the Materials Project"}, "notes_on_the_results": {"notes": ["Elastic constants in GPa (atoms relaxed under strains of about 1%, x along a and y in the plane of a and b): C₁₁ = 159, C₁₂ = 52.2, C₁₃ = 115, C₂₂ = 141, C₂₃ = 69.1, C₃₃ = 243, C₄₄ = 22.6, C₅₅ = 50.4, C₆₆ = 36.6.", "A polycrystal, by Hill's mean: bulk modulus 106 GPa, shear modulus 39.8 GPa, Young's modulus 106 GPa, Poisson's ratio 0.33."]}, "run_times": {"this_calculation": ["The learned potential PET-OMat, finite-difference Hessian to precondition DFT's relaxation, 7 runs (14 atoms): 9 to 12 s each on 4 vCPUs (AMD EPYC), summing to 72 s.", "VASP, BEEF-vdW relaxation in a fixed cell for the elastic constants, 7 runs (14 atoms, 5×5×5 k-mesh): from 2.6 min (2 steps) to 8.2 min (3 steps) on 16 vCPUs, summing to 41 min.", "Together these used 11 vCPU-hours."]}}